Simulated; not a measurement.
{"formula": "La2Ir4InSn3", "space_group": "P-4m2", "property": "electric field gradients and quadrupole couplings", "method": {"name": "r²SCAN", "program": "dft", "known_error": "These runs use's own PAW data, which differ from the ground state's."}, "notes": ["The gradients are for atoms at rest. Vzz is the tensor's principal value of largest size. A coupling is the size of eQVzz/h, for the isotope's tabulated quadrupole moment Q (Stone, IAEA, INDC(NDS)-0833, 2021). A site's number counts its element's sites in the structure's order.", "Spin–orbit coupling is left out, which can move the gradients at and beside Ir, In and Sn. In our tests it moved some heavy elements' by next to nothing, and Bi's in Bi₂Se₃ by over half."], "caution": "Some of these results are doubtful; see the notes after them.", "values": {"sites": {"La": {"Vzz_1e21_V_per_m2": 5.9, "asymmetry": 0.02, "isotope": "139La", "quadrupole_coupling_size_MHz": 29.4, "highest_NQR_line_MHz": 6.3}, "Ir1": {"Vzz_1e21_V_per_m2": 2.6, "asymmetry": 0.0, "Vzz_axis": "along c", "isotope": "191Ir", "quadrupole_coupling_size_MHz": 51.2, "highest_NQR_line_MHz": 25.6}, "Ir2": {"Vzz_1e21_V_per_m2": 2.15, "asymmetry": 0.0, "Vzz_axis": "along c", "isotope": "191Ir", "quadrupole_coupling_size_MHz": 42.5, "highest_NQR_line_MHz": 21.2}, "Ir3": {"Vzz_1e21_V_per_m2": 9.81, "asymmetry": 0.38, "Vzz_axis": "at right angles to c", "isotope": "191Ir", "quadrupole_coupling_size_MHz": 194, "highest_NQR_line_MHz": 99.1}, "In": {"Vzz_1e21_V_per_m2": -4.13, "asymmetry": 0.0, "isotope": "115In", "quadrupole_coupling_size_MHz": 77.1, "highest_NQR_line_MHz": 12.9}, "Sn1": {"Vzz_1e21_V_per_m2": -5.87, "asymmetry": 0.0}, "Sn2": {"Vzz_1e21_V_per_m2": -8.34, "asymmetry": 0.04}}}, "structure": {"cell": {"a": 4.452, "c": 11.058}, "sites": [["La", "2g", 0, 0.5, 0.2483], ["Ir", "1a", 0, 0, 0], ["Ir", "1b", 0.5, 0.5, 0], ["Ir", "2g", 0, 0.5, 0.6373], ["In", "1c", 0.5, 0.5, 0.5], ["Sn", "1d", 0, 0, 0.5], ["Sn", "2g", 0, 0.5, 0.8717]], "relaxed_in": "r²SCAN", "starting_structure": "a calculated one from the Alexandria database"}, "ground_state": {"method": "r²SCAN", "program": "dft", "energy_above_hull_meV_per_atom": 13, "magnetic_order": "none"}, "notes_on_the_results": {"notes": ["At Ir1, a coarser mesh of k-points changes the gradient by 7%.", "At Ir2, a coarser mesh of k-points changes the gradient by 5%.", "By Löwdin's projections in the DFT code, Ir1's d orbitals hold 8.17 electrons, and dxy + dx²−y² − (dxz + dyz)/2 − dz² is −0.17, with z along the axis of Vzz; Ir2's d orbitals hold 8.17 electrons, and dxy + dx²−y² − (dxz + dyz)/2 − dz² is −0.16, with z along the axis of Vzz; Ir3's d orbitals hold 8.25 electrons, and dxy + dx²−y² − (dxz + dyz)/2 − dz² is −0.03, with z along the axis of Vzz. These counts move charge from anions to cations, so they compare only between sites with like neighbours, and to about 0.03 electron. A positive imbalance makes Vzz more positive, but uneven p orbitals, which aren't counted, often outweigh it.", "The gradient at Ir1, Ir2 and Ir3 is less sure than the known error says.", "At La, In, Sn1 and Sn2, a coarser mesh of k-points may change the gradient by up to a quarter, or by 0.04 × 10²¹ V/m² where it is small."]}, "run_times": {"this_property": ["r²SCAN single point with electric field gradients (10 atoms, 1,690 k-points): 2.3 min on 4 vCPUs (Intel Xeon).", "r²SCAN single point with electric field gradients on a coarser k-mesh as a check (10 atoms, 784 k-points): 2.1 min on 4 vCPUs (Intel Xeon).", "r²SCAN single point (10 atoms, 384 k-points): 42 s on 4 vCPUs (AMD EPYC).", "Together these used 20 vCPU-minutes."]}}